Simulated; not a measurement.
{"material": "amorphous Hf₀.₆La₀.₄O₁.₈ on 4H-SiC", "family": "amorphous insulators on GaN and silicon carbide", "design": {"channel": "4H-SiC", "host": "Hf", "guest": "La", "share": 0.4, "nitrogen": 0}, "what": "one periodic stack of amorphous Hf₀.₆La₀.₄O₁.₈ and 4H-SiC(0001), with two interfaces", "formula": "Hf18La12C120H24O66Si120", "method": "Quenched from the melt with the learned potential PET-MAD, and partly relaxed in r²SCAN with the channel's inner planes held. The barriers use this stack's line-up, HSE06 edges for the channel, and dielectric-dependent PBE0 edges for the vibrating glass. The channel is two mirrored halves, whose backs are capped with hydrogen and face each other across a gap.", "check_against_measurements": {"summary": "Barriers for holes were compared with 18 photoemission values from three groups, mostly of simple oxides on GaN. A change of insulator within one group's values was 0.63 eV off, against 1.03 eV for predicting no change, but among the metal oxides alone it was hardly better than predicting no change. Barriers for electrons failed the same check (1.6 eV off, no better than no change), and oxynitrides, the interface's own dipole and the other properties are unchecked.", "properties": {"barrier for holes": {"bar": "missed, with an error in a change of 0.63 eV, where 0.5 was allowed and predicting no change gives 1.03", "least_change_taken_as_resolved": "0.65 eV"}}, "failed": {"barrier for electrons": "an error in a change of 1.63 eV, against a bar of 0.50 and 1.60 for predicting no change"}}, "known_limit": "Against 12 measured cases on GaN and SiC, ten of this method's conduction edges were within about 0.8 eV, as often high as low. MgO's was about 3 eV too low, and that of an oxide of Al and Ti 1.5 eV too high. So a change in the barrier for electrons between insulators was no better than predicting none.", "caveats": ["By our own rule, a cell is partly crystallised if its cations' strongest Bragg peak is over half a perfect crystal's. Glassy ones have 0.15 to 0.4 of it, and some lie between.", "The hybrid's gaps of these glasses can miss those of real films by about 2 eV either way. Silica's is 9.9 eV against a measured 8.9 (Afanas'ev and Stesmans, 2000), and MgO's barriers on GaN are 2.3 eV for holes and 0.1 for electrons, against a measured 1.2 and 2.8 (Supardan and colleagues, 2019)."], "against_photoemission": "This very pair wasn't compared. In the check's HfO₂ on 4H-SiC, the insulator's conduction edge over the channel's valence edge is 0.23 eV above one group's measured value, and the barrier for holes is 0.57 eV above one group's measured value. This design may miss by another amount.", "quench_ps": 13.8, "partly_crystallised": false, "strongest_bragg_peak_of_the_cations": 0.348, "barriers_ev": {"electrons": 0.225, "holes": 2.47}, "r2scan_gap_at_one_k_point_ev": 2.331, "largest_force_left_ev_angstrom": 0.095, "structure_from_learned_potential": {"lattice_angstrom": [[9.228, 5.328, 0.0], [-9.228, 5.328, 0.0], [0.0, 0.0, 43.187]], "sites_fractional": [["Si", 0.9981, 0.5016, 0.6331], ["Si", 0.1679, 0.8324, 0.6347], ["Si", 0.9996, 0.0026, 0.6353], ["Si", 0.166, 0.3376, 0.6341], ["Si", 0.3356, 0.6697, 0.634], ["Si", 0.3266, 0.1646, 0.6339], ["Si", 0.4958, 0.496, 0.6353], ["Si", 0.665, 0.8363, 0.6367], ["Si", 0.4992, 0.0026, 0.6367], ["Si", 0.6626, 0.3333, 0.6355], ["Si", 0.8302, 0.666, 0.6368], ["Si", 0.833, 0.1684, 0.6355], ["C", 0.1668, 0.6663, 0.6194], ["C", 0.3336, 0.0005, 0.6204], ["C", 0.1628, 0.1689, 0.6198], ["C", 0.333, 0.5012, 0.6199], ["C", 0.501, 0.8376, 0.6209], ["C", 0.4969, 0.3314, 0.6201], ["C", 0.6641, 0.6676, 0.6219], ["C", 0.8319, 0.0009, 0.6211], ["C", 0.6662, 0.1679, 0.6213], ["C", 0.8298, 0.5005, 0.6207], ["C", 0.9985, 0.8339, 0.6215], ["C", 0.9976, 0.3336, 0.62], ["Si", 0.1668, 0.6667, 0.576], ["Si", 0.3338, 1.0, 0.5765], ["Si", 0.1658, 0.167, 0.5761], ["Si", 0.3334, 0.5, 0.5762], ["Si", 0.5004, 0.8344, 0.5767], ["Si", 0.4996, 0.333, 0.5764], ["Si", 0.6663, 0.6671, 0.5772], ["Si", 0.8329, 0.9999, 0.5768], ["Si", 0.6664, 0.1667, 0.5768], ["Si", 0.8323, 0.5002, 0.5765], ["Si", 0.9994, 0.8333, 0.577], ["Si", 0.9993, 0.3329, 0.5761], ["C", 0.1667, 0.5, 0.5618], ["C", 0.3333, 0.8333, 0.5618], ["C", 0.1667, 1.0, 0.5618], ["C", 0.3333, 0.3333, 0.5618], ["C", 0.5, 0.6667, 0.5618], ["C", 0.5, 0.1667, 0.5618], ["C", 0.6667, 0.5, 0.5618], ["C", 0.8333, 0.8333, 0.5618], ["C", 0.6667, 1.0, 0.5618], ["C", 0.8333, 0.3333, 0.5618], ["C", 0.0, 0.6667, 0.5618], ["C", 0.0, 0.1667, 0.5618], ["Si", 0.1667, 0.5, 0.5179], ["Si", 0.3333, 0.8333, 0.5179], ["Si", 0.1667, 1.0, 0.5179], ["Si", 0.3333, 0.3333, 0.5179], ["Si", 0.5, 0.6667, 0.5179], ["Si", 0.5, 0.1667, 0.5179], ["Si", 0.6667, 0.5, 0.5179], ["Si", 0.8333, 0.8333, 0.5179], ["Si", 0.6667, 1.0, 0.5179], ["Si", 0.8333, 0.3333, 0.5179], ["Si", 0.0, 0.6667, 0.5179], ["Si", 0.0, 0.1667, 0.5179], ["C", 0.1667, 0.6667, 0.5033], ["C", 0.3333, 0.0, 0.5033], ["C", 0.1667, 0.1667, 0.5033], ["C", 0.3333, 0.5, 0.5033], ["C", 0.5, 0.8333, 0.5033], ["C", 0.5, 0.3333, 0.5033], ["C", 0.6667, 0.6667, 0.5033], ["C", 0.8333, 0.0, 0.5033], ["C", 0.6667, 0.1667, 0.5033], ["C", 0.8333, 0.5, 0.5033], ["C", 0.0, 0.8333, 0.5033], ["C", 0.0, 0.3333, 0.5033], ["Si", 0.1667, 0.6667, 0.4596], ["Si", 0.3333, 0.0, 0.4596], ["Si", 0.1667, 0.1667, 0.4596], ["Si", 0.3333, 0.5, 0.4596], ["Si", 0.5, 0.8333, 0.4596], ["Si", 0.5, 0.3333, 0.4596], ["Si", 0.6667, 0.6667, 0.4596], ["Si", 0.8333, 0.0, 0.4596], ["Si", 0.6667, 0.1667, 0.4596], ["Si", 0.8333, 0.5, 0.4596], ["Si", 0.0, 0.8333, 0.4596], ["Si", 0.0, 0.3333, 0.4596], ["C", 1.0, 0.5, 0.4452], ["C", 0.1667, 0.8333, 0.4452], ["C", 0.0, 0.0, 0.4452], ["C", 0.1667, 0.3333, 0.4452], ["C", 0.3333, 0.6667, 0.4452], ["C", 0.3333, 0.1667, 0.4452], ["C", 0.5, 0.5, 0.4452], ["C", 0.6667, 0.8333, 0.4452], ["C", 0.5, 1.0, 0.4452], ["C", 0.6667, 0.3333, 0.4452], ["C", 0.8333, 0.6667, 0.4452], ["C", 0.8333, 0.1667, 0.4452], ["Si", 1.0, 0.5, 0.4013], ["Si", 0.1667, 0.8333, 0.4013], ["Si", 0.0, 0.0, 0.4013], ["Si", 0.1667, 0.3333, 0.4013], ["Si", 0.3333, 0.6667, 0.4013], ["Si", 0.3333, 0.1667, 0.4013], ["Si", 0.5, 0.5, 0.4013], ["Si", 0.6667, 0.8333, 0.4013], ["Si", 0.5, 1.0, 0.4013], ["Si", 0.6667, 0.3333, 0.4013], ["Si", 0.8333, 0.6667, 0.4013], ["Si", 0.8333, 0.1667, 0.4013], ["C", 0.1667, 0.6667, 0.3867], ["C", 0.3333, 0.0, 0.3867], ["C", 0.1667, 0.1667, 0.3867], ["C", 0.3333, 0.5, 0.3867], ["C", 0.5, 0.8333, 0.3867], ["C", 0.5, 0.3333, 0.3867], ["C", 0.6667, 0.6667, 0.3867], ["C", 0.8333, 0.0, 0.3867], ["C", 0.6667, 0.1667, 0.3867], ["C", 0.8333, 0.5, 0.3867], ["C", 0.0, 0.8333, 0.3867], ["C", 0.0, 0.3333, 0.3867], ["H", 0.1667, 0.6667, 0.362], ["H", 0.3333, 0.0, 0.362], ["H", 0.1667, 0.1667, 0.362], ["H", 0.3333, 0.5, 0.362], ["H", 0.5, 0.8333, 0.362], ["H", 0.5, 0.3333, 0.362], ["H", 0.6667, 0.6667, 0.362], ["H", 0.8333, 0.0, 0.362], ["H", 0.6667, 0.1667, 0.362], ["H", 0.8333, 0.5, 0.362], ["H", 0.0, 0.8333, 0.362], ["H", 0.0, 0.3333, 0.362], ["Si", 0.0036, 0.5067, 0.9997], ["Si", 0.173, 0.8404, 0.9994], ["Si", 0.0026, 0.0057, 0.9997], ["Si", 0.1708, 0.3376, 0.0007], ["Si", 0.3404, 0.6701, 0.0003], ["Si", 0.3346, 0.1729, 0.0016], ["Si", 0.5044, 0.5049, 0.9998], ["Si", 0.6725, 0.8406, 0.0003], ["Si", 0.504, 0.0052, 0.0013], ["Si", 0.6715, 0.3399, 0.0017], ["Si", 0.8366, 0.6696, 0.9987], ["Si", 0.8358, 0.1707, 0.0005], ["C", 0.173, 0.6732, 0.0138], ["C", 0.3361, 0.0054, 0.015], ["C", 0.1671, 0.1698, 0.0152], ["C", 0.3376, 0.5028, 0.0149], ["C", 0.5047, 0.8379, 0.0148], ["C", 0.5022, 0.3384, 0.0149], ["C", 0.6708, 0.6712, 0.0138], ["C", 0.8374, 0.0043, 0.015], ["C", 0.67, 0.1716, 0.0151], ["C", 0.838, 0.5068, 0.0151], ["C", 0.0031, 0.8372, 0.0132], ["C", 0.0034, 0.3385, 0.0142], ["Si", 0.1677, 0.6679, 0.0579], ["Si", 0.3334, 0.0005, 0.0585], ["Si", 0.1662, 0.1669, 0.0586], ["Si", 0.3341, 0.5003, 0.0584], ["Si", 0.5008, 0.8339, 0.0584], ["Si", 0.5002, 0.3344, 0.0585], ["Si", 0.6675, 0.6673, 0.058], ["Si", 0.8341, 0.0005, 0.0584], ["Si", 0.6673, 0.1674, 0.0585], ["Si", 0.8344, 0.5016, 0.0584], ["Si", 0.0003, 0.8336, 0.0577], ["Si", 0.0005, 0.3343, 0.0581], ["C", 0.1667, 0.5, 0.0728], ["C", 0.3333, 0.8333, 0.0728], ["C", 0.1667, 1.0, 0.0728], ["C", 0.3333, 0.3333, 0.0728], ["C", 0.5, 0.6667, 0.0728], ["C", 0.5, 0.1667, 0.0728], ["C", 0.6667, 0.5, 0.0728], ["C", 0.8333, 0.8333, 0.0728], ["C", 0.6667, 1.0, 0.0728], ["C", 0.8333, 0.3333, 0.0728], ["C", 0.0, 0.6667, 0.0728], ["C", 0.0, 0.1667, 0.0728], ["Si", 0.1667, 0.5, 0.1166], ["Si", 0.3333, 0.8333, 0.1166], ["Si", 0.1667, 1.0, 0.1166], ["Si", 0.3333, 0.3333, 0.1166], ["Si", 0.5, 0.6667, 0.1166], ["Si", 0.5, 0.1667, 0.1166], ["Si", 0.6667, 0.5, 0.1166], ["Si", 0.8333, 0.8333, 0.1166], ["Si", 0.6667, 1.0, 0.1166], ["Si", 0.8333, 0.3333, 0.1166], ["Si", 0.0, 0.6667, 0.1166], ["Si", 0.0, 0.1667, 0.1166], ["C", 0.1667, 0.6667, 0.1312], ["C", 0.3333, 0.0, 0.1312], ["C", 0.1667, 0.1667, 0.1312], ["C", 0.3333, 0.5, 0.1312], ["C", 0.5, 0.8333, 0.1312], ["C", 0.5, 0.3333, 0.1312], ["C", 0.6667, 0.6667, 0.1312], ["C", 0.8333, 0.0, 0.1312], ["C", 0.6667, 0.1667, 0.1312], ["C", 0.8333, 0.5, 0.1312], ["C", 0.0, 0.8333, 0.1312], ["C", 0.0, 0.3333, 0.1312], ["Si", 0.1667, 0.6667, 0.1749], ["Si", 0.3333, 0.0, 0.1749], ["Si", 0.1667, 0.1667, 0.1749], ["Si", 0.3333, 0.5, 0.1749], ["Si", 0.5, 0.8333, 0.1749], ["Si", 0.5, 0.3333, 0.1749], ["Si", 0.6667, 0.6667, 0.1749], ["Si", 0.8333, 0.0, 0.1749], ["Si", 0.6667, 0.1667, 0.1749], ["Si", 0.8333, 0.5, 0.1749], ["Si", 0.0, 0.8333, 0.1749], ["Si", 0.0, 0.3333, 0.1749], ["C", 1.0, 0.5, 0.1894], ["C", 0.1667, 0.8333, 0.1894], ["C", 0.0, 0.0, 0.1894], ["C", 0.1667, 0.3333, 0.1894], ["C", 0.3333, 0.6667, 0.1894], ["C", 0.3333, 0.1667, 0.1894], ["C", 0.5, 0.5, 0.1894], ["C", 0.6667, 0.8333, 0.1894], ["C", 0.5, 1.0, 0.1894], ["C", 0.6667, 0.3333, 0.1894], ["C", 0.8333, 0.6667, 0.1894], ["C", 0.8333, 0.1667, 0.1894], ["Si", 1.0, 0.5, 0.2332], ["Si", 0.1667, 0.8333, 0.2332], ["Si", 0.0, 0.0, 0.2332], ["Si", 0.1667, 0.3333, 0.2332], ["Si", 0.3333, 0.6667, 0.2332], ["Si", 0.3333, 0.1667, 0.2332], ["Si", 0.5, 0.5, 0.2332], ["Si", 0.6667, 0.8333, 0.2332], ["Si", 0.5, 1.0, 0.2332], ["Si", 0.6667, 0.3333, 0.2332], ["Si", 0.8333, 0.6667, 0.2332], ["Si", 0.8333, 0.1667, 0.2332], ["C", 0.1667, 0.6667, 0.2478], ["C", 0.3333, 0.0, 0.2478], ["C", 0.1667, 0.1667, 0.2478], ["C", 0.3333, 0.5, 0.2478], ["C", 0.5, 0.8333, 0.2478], ["C", 0.5, 0.3333, 0.2478], ["C", 0.6667, 0.6667, 0.2478], ["C", 0.8333, 0.0, 0.2478], ["C", 0.6667, 0.1667, 0.2478], ["C", 0.8333, 0.5, 0.2478], ["C", 0.0, 0.8333, 0.2478], ["C", 0.0, 0.3333, 0.2478], ["H", 0.1667, 0.6667, 0.2726], ["H", 0.3333, 0.0, 0.2726], ["H", 0.1667, 0.1667, 0.2726], ["H", 0.3333, 0.5, 0.2726], ["H", 0.5, 0.8333, 0.2726], ["H", 0.5, 0.3333, 0.2726], ["H", 0.6667, 0.6667, 0.2726], ["H", 0.8333, 0.0, 0.2726], ["H", 0.6667, 0.1667, 0.2726], ["H", 0.8333, 0.5, 0.2726], ["H", 0.0, 0.8333, 0.2726], ["H", 0.0, 0.3333, 0.2726], ["La", 0.0294, 0.8319, 0.7067], ["O", 0.1569, 0.195, 0.7376], ["O", 0.8742, 0.167, 0.8001], ["O", 0.1086, 0.6474, 0.7277], ["O", 0.4875, 0.482, 0.673], ["La", 0.9084, 0.6606, 0.7873], ["La", 0.5858, 0.6343, 0.7104], ["O", 0.1331, 0.9104, 0.8277], ["O", 0.0153, 0.2085, 0.9118], ["O", 0.357, 0.661, 0.9629], ["Hf", 0.6462, 0.6719, 0.8479], ["La", 0.3386, 0.8021, 0.7513], ["O", 0.7763, 0.3245, 0.8459], ["O", 0.3065, 0.3466, 0.8972], ["O", 0.6408, 0.8709, 0.9055], ["O", 0.0006, 0.5009, 0.6713], ["O", 0.4776, 0.7047, 0.8447], ["Hf", 0.6686, 0.0168, 0.7048], ["O", 0.0039, 0.0146, 0.674], ["O", 0.8507, 0.039, 0.7281], ["O", 0.5064, 0.2494, 0.9154], ["O", 0.6181, 0.6058, 0.9017], ["Hf", 0.64, 0.4536, 0.9295], ["O", 0.4209, 0.1827, 0.8539], ["Hf", 0.0027, 0.832, 0.9318], ["O", 0.8269, 0.6602, 0.675], ["La", 0.2021, 0.0652, 0.776], ["O", 0.8445, 0.6747, 0.8437], ["O", 0.023, 0.3548, 0.7253], ["O", 0.6629, 0.8475, 0.6754], ["La", 0.1439, 0.4983, 0.926], ["O", 0.3267, 0.1764, 0.9634], ["La", 0.8328, 0.4394, 0.7111], ["O", 0.3267, 0.3002, 0.7996], ["Hf", 0.9852, 0.8987, 0.8608], ["O", 0.004, 0.0099, 0.9609], ["O", 0.9638, 0.8921, 0.7728], ["O", 0.2658, 0.9736, 0.7358], ["O", 0.5688, 0.036, 0.8442], ["O", 0.4464, 0.9999, 0.8965], ["Hf", 0.2194, 0.5978, 0.8358], ["O", 0.1891, 0.0198, 0.9137], ["O", 0.4991, 0.4153, 0.7438], ["O", 0.3212, 0.564, 0.7327], ["O", 0.6759, 0.3591, 0.9648], ["Hf", 0.8198, 0.0412, 0.9269], ["O", 0.2713, 0.6306, 0.7917], ["La", 0.4484, 0.2, 0.709], ["O", 0.4032, 0.0139, 0.7931], ["O", 0.1727, 0.8242, 0.6719], ["O", 0.6778, 0.8471, 0.9619], ["O", 0.5227, 0.4623, 0.8397], ["Hf", 0.5262, 0.6893, 0.932], ["Hf", 0.4934, 0.8562, 0.8753], ["Hf", 0.1863, 0.2025, 0.9285], ["O", 0.1082, 0.1196, 0.8554], ["O", 0.5756, 0.86, 0.7389], ["O", 0.0037, 0.7345, 0.8923], ["O", 0.3407, 0.6682, 0.672], ["La", 0.6715, 0.1912, 0.7941], ["Hf", 0.1767, 0.5372, 0.6988], ["O", 0.0093, 0.5172, 0.9625], ["O", 0.8404, 0.6735, 0.9596], ["O", 0.8094, 0.8987, 0.8438], ["O", 0.838, 0.1662, 0.6747], ["Hf", 0.0238, 0.1789, 0.7031], ["O", 0.5129, 0.0133, 0.6755], ["Hf", 0.9102, 0.5387, 0.8633], ["Hf", 0.3752, 0.0445, 0.9348], ["O", 0.8216, 0.6251, 0.7375], ["Hf", 0.6205, 0.211, 0.8793], ["O", 0.0258, 0.5738, 0.8221], ["O", 0.4958, 0.0064, 0.9637], ["O", 0.1824, 0.3362, 0.9627], ["O", 0.1921, 0.3961, 0.8363], ["Hf", 0.3437, 0.9845, 0.8365], ["Hf", 0.3127, 0.3032, 0.8513], ["O", 0.1807, 0.8598, 0.9607], ["O", 0.0639, 0.4917, 0.8755], ["La", 0.1717, 0.3923, 0.769], ["O", 0.6564, 0.3306, 0.6738], ["O", 0.1584, 0.3488, 0.6728], ["O", 0.9088, 0.9176, 0.9051], ["O", 0.7634, 0.4314, 0.8977], ["O", 0.696, 0.414, 0.7904], ["O", 0.6542, 0.1671, 0.7338], ["O", 0.2894, 0.7933, 0.8558], ["La", 0.9418, 0.2151, 0.8537], ["La", 0.7793, 0.9302, 0.7775], ["O", 0.3708, 0.6796, 0.904], ["O", 0.8297, 0.1579, 0.9633], ["O", 0.5194, 0.517, 0.9608], ["O", 0.7538, 0.1463, 0.8966], ["O", 0.6586, 0.6689, 0.7975], ["Hf", 0.5362, 0.4529, 0.7883], ["O", 0.306, 0.1546, 0.6711]]}, "structure_after_r2scan": {"lattice_angstrom": [[9.228, 5.328, 0.0], [-9.228, 5.328, 0.0], [0.0, 0.0, 43.187]], "sites_fractional": [["Si", 0.9964, 0.4998, 0.633], ["Si", 0.1662, 0.8316, 0.6343], ["Si", 0.9992, 0.9999, 0.6346], ["Si", 0.165, 0.3352, 0.6337], ["Si", 0.3326, 0.6678, 0.6332], ["Si", 0.3277, 0.1644, 0.6332], ["Si", 0.4953, 0.4959, 0.6347], ["Si", 0.6631, 0.8335, 0.636], ["Si", 0.4984, 0.0007, 0.6362], ["Si", 0.662, 0.3324, 0.6357], ["Si", 0.8293, 0.6665, 0.636], ["Si", 0.832, 0.1662, 0.6354], ["C", 0.1645, 0.6651, 0.6191], ["C", 0.333, 0.9994, 0.6202], ["C", 0.1629, 0.1675, 0.6196], ["C", 0.3317, 0.4997, 0.6197], ["C", 0.4993, 0.8356, 0.6205], ["C", 0.4973, 0.3314, 0.6199], ["C", 0.663, 0.6666, 0.6212], ["C", 0.8311, 0.9992, 0.621], ["C", 0.6657, 0.1669, 0.6213], ["C", 0.829, 0.4996, 0.6207], ["C", 0.9979, 0.8328, 0.6207], ["C", 0.9967, 0.3321, 0.6199], ["Si", 0.1662, 0.6664, 0.576], ["Si", 0.3338, 0.9997, 0.5765], ["Si", 0.1658, 0.1668, 0.5761], ["Si", 0.3331, 0.4996, 0.5761], ["Si", 0.5001, 0.8341, 0.5766], ["Si", 0.4999, 0.3331, 0.5764], ["Si", 0.6661, 0.6669, 0.577], ["Si", 0.8327, 0.9996, 0.5768], ["Si", 0.6664, 0.1666, 0.5769], ["Si", 0.8322, 0.4999, 0.5766], ["Si", 0.9993, 0.8331, 0.5767], ["Si", 0.9991, 0.3326, 0.5762], ["C", 0.1667, 0.5, 0.5618], ["C", 0.3333, 0.8333, 0.5618], ["C", 0.1667, 1.0, 0.5618], ["C", 0.3333, 0.3333, 0.5618], ["C", 0.5, 0.6667, 0.5618], ["C", 0.5, 0.1667, 0.5618], ["C", 0.6667, 0.5, 0.5618], ["C", 0.8333, 0.8333, 0.5618], ["C", 0.6667, 1.0, 0.5618], ["C", 0.8333, 0.3333, 0.5618], ["C", 0.0, 0.6667, 0.5618], ["C", 0.0, 0.1667, 0.5618], ["Si", 0.1667, 0.5, 0.5179], ["Si", 0.3333, 0.8333, 0.5179], ["Si", 0.1667, 1.0, 0.5179], ["Si", 0.3333, 0.3333, 0.5179], ["Si", 0.5, 0.6667, 0.5179], ["Si", 0.5, 0.1667, 0.5179], ["Si", 0.6667, 0.5, 0.5179], ["Si", 0.8333, 0.8333, 0.5179], ["Si", 0.6667, 1.0, 0.5179], ["Si", 0.8333, 0.3333, 0.5179], ["Si", 0.0, 0.6667, 0.5179], ["Si", 0.0, 0.1667, 0.5179], ["C", 0.1667, 0.6667, 0.5033], ["C", 0.3333, 0.0, 0.5033], ["C", 0.1667, 0.1667, 0.5033], ["C", 0.3333, 0.5, 0.5033], ["C", 0.5, 0.8333, 0.5033], ["C", 0.5, 0.3333, 0.5033], ["C", 0.6667, 0.6667, 0.5033], ["C", 0.8333, 0.0, 0.5033], ["C", 0.6667, 0.1667, 0.5033], ["C", 0.8333, 0.5, 0.5033], ["C", 0.0, 0.8333, 0.5033], ["C", 0.0, 0.3333, 0.5033], ["Si", 0.1667, 0.6667, 0.4596], ["Si", 0.3333, 0.0, 0.4596], ["Si", 0.1667, 0.1667, 0.4596], ["Si", 0.3333, 0.5, 0.4596], ["Si", 0.5, 0.8333, 0.4596], ["Si", 0.5, 0.3333, 0.4596], ["Si", 0.6667, 0.6667, 0.4596], ["Si", 0.8333, 0.0, 0.4596], ["Si", 0.6667, 0.1667, 0.4596], ["Si", 0.8333, 0.5, 0.4596], ["Si", 0.0, 0.8333, 0.4596], ["Si", 0.0, 0.3333, 0.4596], ["C", 1.0, 0.5, 0.4452], ["C", 0.1667, 0.8333, 0.4452], ["C", 0.0, 0.0, 0.4452], ["C", 0.1667, 0.3333, 0.4452], ["C", 0.3333, 0.6667, 0.4452], ["C", 0.3333, 0.1667, 0.4452], ["C", 0.5, 0.5, 0.4452], ["C", 0.6667, 0.8333, 0.4452], ["C", 0.5, 1.0, 0.4452], ["C", 0.6667, 0.3333, 0.4452], ["C", 0.8333, 0.6667, 0.4452], ["C", 0.8333, 0.1667, 0.4452], ["Si", 1.0, 0.5, 0.4013], ["Si", 0.1667, 0.8333, 0.4013], ["Si", 0.0, 0.0, 0.4013], ["Si", 0.1667, 0.3333, 0.4013], ["Si", 0.3333, 0.6667, 0.4013], ["Si", 0.3333, 0.1667, 0.4013], ["Si", 0.5, 0.5, 0.4013], ["Si", 0.6667, 0.8333, 0.4013], ["Si", 0.5, 1.0, 0.4013], ["Si", 0.6667, 0.3333, 0.4013], ["Si", 0.8333, 0.6667, 0.4013], ["Si", 0.8333, 0.1667, 0.4013], ["C", 0.1667, 0.6667, 0.3867], ["C", 0.3333, 0.0, 0.3867], ["C", 0.1667, 0.1667, 0.3867], ["C", 0.3333, 0.5, 0.3867], ["C", 0.5, 0.8333, 0.3867], ["C", 0.5, 0.3333, 0.3867], ["C", 0.6667, 0.6667, 0.3867], ["C", 0.8333, 0.0, 0.3867], ["C", 0.6667, 0.1667, 0.3867], ["C", 0.8333, 0.5, 0.3867], ["C", 0.0, 0.8333, 0.3867], ["C", 0.0, 0.3333, 0.3867], ["H", 0.1667, 0.6667, 0.362], ["H", 0.3333, 0.0, 0.362], ["H", 0.1667, 0.1667, 0.362], ["H", 0.3333, 0.5, 0.362], ["H", 0.5, 0.8333, 0.362], ["H", 0.5, 0.3333, 0.362], ["H", 0.6667, 0.6667, 0.362], ["H", 0.8333, 0.0, 0.362], ["H", 0.6667, 0.1667, 0.362], ["H", 0.8333, 0.5, 0.362], ["H", 0.0, 0.8333, 0.362], ["H", 0.0, 0.3333, 0.362], ["Si", 0.0019, 0.5019, 0.9991], ["Si", 0.1709, 0.8343, 0.9995], ["Si", 0.0006, 1.0, 0.9994], ["Si", 0.1689, 0.3322, 0.0002], ["Si", 0.3383, 0.6652, 0.9998], ["Si", 0.3332, 0.167, 0.0011], ["Si", 0.5026, 0.499, 0.9998], ["Si", 0.6702, 0.8351, 0.0002], ["Si", 0.5025, 0.0003, 0.0006], ["Si", 0.6702, 0.3344, 0.0011], ["Si", 0.8338, 0.664, 0.9989], ["Si", 0.8339, 0.1655, 0.9997], ["C", 0.1712, 0.6681, 0.0136], ["C", 0.3348, 0.0006, 0.0147], ["C", 0.1661, 0.1652, 0.0147], ["C", 0.3358, 0.4982, 0.0144], ["C", 0.5028, 0.8334, 0.0144], ["C", 0.501, 0.3331, 0.0145], ["C", 0.6686, 0.6665, 0.0138], ["C", 0.8357, 0.9998, 0.0146], ["C", 0.6688, 0.1669, 0.0146], ["C", 0.8362, 0.5014, 0.0148], ["C", 0.0014, 0.8325, 0.0131], ["C", 0.0018, 0.3339, 0.0136], ["Si", 0.1676, 0.667, 0.0578], ["Si", 0.3333, 0.9999, 0.0584], ["Si", 0.166, 0.1662, 0.0584], ["Si", 0.3338, 0.4995, 0.0582], ["Si", 0.5004, 0.8332, 0.0582], ["Si", 0.4999, 0.3334, 0.0584], ["Si", 0.667, 0.6664, 0.058], ["Si", 0.8338, 0.9999, 0.0582], ["Si", 0.6671, 0.1667, 0.0583], ["Si", 0.8341, 0.5006, 0.0582], ["Si", 0.0, 0.8329, 0.0578], ["Si", 0.0001, 0.3334, 0.0578], ["C", 0.1667, 0.5, 0.0728], ["C", 0.3333, 0.8333, 0.0728], ["C", 0.1667, 1.0, 0.0728], ["C", 0.3333, 0.3333, 0.0728], ["C", 0.5, 0.6667, 0.0728], ["C", 0.5, 0.1667, 0.0728], ["C", 0.6667, 0.5, 0.0728], ["C", 0.8333, 0.8333, 0.0728], ["C", 0.6667, 1.0, 0.0728], ["C", 0.8333, 0.3333, 0.0728], ["C", 0.0, 0.6667, 0.0728], ["C", 0.0, 0.1667, 0.0728], ["Si", 0.1667, 0.5, 0.1166], ["Si", 0.3333, 0.8333, 0.1166], ["Si", 0.1667, 1.0, 0.1166], ["Si", 0.3333, 0.3333, 0.1166], ["Si", 0.5, 0.6667, 0.1166], ["Si", 0.5, 0.1667, 0.1166], ["Si", 0.6667, 0.5, 0.1166], ["Si", 0.8333, 0.8333, 0.1166], ["Si", 0.6667, 1.0, 0.1166], ["Si", 0.8333, 0.3333, 0.1166], ["Si", 0.0, 0.6667, 0.1166], ["Si", 0.0, 0.1667, 0.1166], ["C", 0.1667, 0.6667, 0.1312], ["C", 0.3333, 0.0, 0.1312], ["C", 0.1667, 0.1667, 0.1312], ["C", 0.3333, 0.5, 0.1312], ["C", 0.5, 0.8333, 0.1312], ["C", 0.5, 0.3333, 0.1312], ["C", 0.6667, 0.6667, 0.1312], ["C", 0.8333, 0.0, 0.1312], ["C", 0.6667, 0.1667, 0.1312], ["C", 0.8333, 0.5, 0.1312], ["C", 0.0, 0.8333, 0.1312], ["C", 0.0, 0.3333, 0.1312], ["Si", 0.1667, 0.6667, 0.1749], ["Si", 0.3333, 0.0, 0.1749], ["Si", 0.1667, 0.1667, 0.1749], ["Si", 0.3333, 0.5, 0.1749], ["Si", 0.5, 0.8333, 0.1749], ["Si", 0.5, 0.3333, 0.1749], ["Si", 0.6667, 0.6667, 0.1749], ["Si", 0.8333, 0.0, 0.1749], ["Si", 0.6667, 0.1667, 0.1749], ["Si", 0.8333, 0.5, 0.1749], ["Si", 0.0, 0.8333, 0.1749], ["Si", 0.0, 0.3333, 0.1749], ["C", 1.0, 0.5, 0.1894], ["C", 0.1667, 0.8333, 0.1894], ["C", 0.0, 0.0, 0.1894], ["C", 0.1667, 0.3333, 0.1894], ["C", 0.3333, 0.6667, 0.1894], ["C", 0.3333, 0.1667, 0.1894], ["C", 0.5, 0.5, 0.1894], ["C", 0.6667, 0.8333, 0.1894], ["C", 0.5, 1.0, 0.1894], ["C", 0.6667, 0.3333, 0.1894], ["C", 0.8333, 0.6667, 0.1894], ["C", 0.8333, 0.1667, 0.1894], ["Si", 1.0, 0.5, 0.2332], ["Si", 0.1667, 0.8333, 0.2332], ["Si", 0.0, 0.0, 0.2332], ["Si", 0.1667, 0.3333, 0.2332], ["Si", 0.3333, 0.6667, 0.2332], ["Si", 0.3333, 0.1667, 0.2332], ["Si", 0.5, 0.5, 0.2332], ["Si", 0.6667, 0.8333, 0.2332], ["Si", 0.5, 1.0, 0.2332], ["Si", 0.6667, 0.3333, 0.2332], ["Si", 0.8333, 0.6667, 0.2332], ["Si", 0.8333, 0.1667, 0.2332], ["C", 0.1667, 0.6667, 0.2478], ["C", 0.3333, 0.0, 0.2478], ["C", 0.1667, 0.1667, 0.2478], ["C", 0.3333, 0.5, 0.2478], ["C", 0.5, 0.8333, 0.2478], ["C", 0.5, 0.3333, 0.2478], ["C", 0.6667, 0.6667, 0.2478], ["C", 0.8333, 0.0, 0.2478], ["C", 0.6667, 0.1667, 0.2478], ["C", 0.8333, 0.5, 0.2478], ["C", 0.0, 0.8333, 0.2478], ["C", 0.0, 0.3333, 0.2478], ["H", 0.1667, 0.6667, 0.2726], ["H", 0.3333, 0.0, 0.2726], ["H", 0.1667, 0.1667, 0.2726], ["H", 0.3333, 0.5, 0.2726], ["H", 0.5, 0.8333, 0.2726], ["H", 0.5, 0.3333, 0.2726], ["H", 0.6667, 0.6667, 0.2726], ["H", 0.8333, 0.0, 0.2726], ["H", 0.6667, 0.1667, 0.2726], ["H", 0.8333, 0.5, 0.2726], ["H", 0.0, 0.8333, 0.2726], ["H", 0.0, 0.3333, 0.2726], ["La", 0.0206, 0.8158, 0.7071], ["O", 0.1611, 0.1731, 0.7349], ["O", 0.8465, 0.1261, 0.8012], ["O", 0.1015, 0.6368, 0.7277], ["O", 0.4876, 0.4847, 0.6724], ["La", 0.8996, 0.6385, 0.7867], ["La", 0.5894, 0.6286, 0.7105], ["O", 0.1212, 0.8854, 0.8271], ["O", 0.0054, 0.1849, 0.9109], ["O", 0.3522, 0.6542, 0.9621], ["Hf", 0.6406, 0.651, 0.8514], ["La", 0.3328, 0.7877, 0.7519], ["O", 0.7628, 0.3031, 0.8451], ["O", 0.2967, 0.3255, 0.8972], ["O", 0.6321, 0.8513, 0.9051], ["O", 0.9967, 0.4959, 0.6713], ["O", 0.4807, 0.692, 0.8436], ["Hf", 0.6656, 0.0071, 0.7043], ["O", 0.0044, 0.0085, 0.6731], ["O", 0.8477, 0.0242, 0.727], ["O", 0.4955, 0.2266, 0.9147], ["O", 0.6093, 0.5873, 0.9008], ["Hf", 0.6247, 0.4295, 0.929], ["O", 0.4128, 0.1616, 0.8532], ["Hf", 0.9953, 0.8132, 0.9322], ["O", 0.8244, 0.6667, 0.674], ["La", 0.1936, 0.041, 0.7767], ["O", 0.837, 0.6512, 0.8445], ["O", 0.0322, 0.3457, 0.7259], ["O", 0.6585, 0.8415, 0.6747], ["La", 0.1352, 0.4802, 0.9259], ["O", 0.3229, 0.1645, 0.9626], ["La", 0.8285, 0.4136, 0.7127], ["O", 0.3253, 0.2704, 0.8005], ["Hf", 0.978, 0.8774, 0.8617], ["O", 0.0002, 0.9997, 0.9604], ["O", 0.9577, 0.867, 0.7685], ["O", 0.2677, 0.9635, 0.7356], ["O", 0.5565, 0.0124, 0.8442], ["O", 0.4277, 0.974, 0.8955], ["Hf", 0.2058, 0.5703, 0.8345], ["O", 0.1789, 0.0024, 0.9128], ["O", 0.4665, 0.4168, 0.748], ["O", 0.3293, 0.5702, 0.7297], ["O", 0.6723, 0.3465, 0.9639], ["Hf", 0.8105, 0.0225, 0.9274], ["O", 0.2651, 0.6097, 0.791], ["La", 0.4386, 0.1873, 0.7095], ["O", 0.3885, 0.9854, 0.7941], ["O", 0.1684, 0.825, 0.6714], ["O", 0.6741, 0.8374, 0.9616], ["O", 0.5134, 0.4446, 0.8404], ["Hf", 0.5194, 0.6739, 0.9325], ["Hf", 0.4827, 0.8321, 0.875], ["Hf", 0.1768, 0.1835, 0.9291], ["O", 0.0998, 0.0968, 0.8541], ["O", 0.5734, 0.8534, 0.7392], ["O", 0.9985, 0.7124, 0.8932], ["O", 0.3308, 0.6641, 0.6709], ["La", 0.6562, 0.1632, 0.795], ["Hf", 0.1731, 0.5295, 0.6981], ["O", 0.0073, 0.5125, 0.9618], ["O", 0.8351, 0.6646, 0.9601], ["O", 0.8056, 0.8768, 0.8443], ["O", 0.8359, 0.1614, 0.6747], ["Hf", 0.0227, 0.1671, 0.7029], ["O", 0.5124, 0.0093, 0.6749], ["Hf", 0.9013, 0.5155, 0.8636], ["Hf", 0.3643, 0.0243, 0.9345], ["O", 0.8046, 0.598, 0.7362], ["Hf", 0.6101, 0.1887, 0.879], ["O", 0.0142, 0.5487, 0.8216], ["O", 0.494, 0.9989, 0.963], ["O", 0.1773, 0.3266, 0.962], ["O", 0.1864, 0.3722, 0.8343], ["Hf", 0.3306, 0.9588, 0.8379], ["Hf", 0.3036, 0.28, 0.8516], ["O", 0.1764, 0.8485, 0.9605], ["O", 0.0523, 0.4624, 0.8747], ["La", 0.2144, 0.3891, 0.7648], ["O", 0.6551, 0.329, 0.6741], ["O", 0.1552, 0.342, 0.6724], ["O", 0.8969, 0.8934, 0.9054], ["O", 0.7493, 0.4103, 0.8969], ["O", 0.6895, 0.3885, 0.7863], ["O", 0.6509, 0.161, 0.7323], ["O", 0.2795, 0.7649, 0.8548], ["La", 0.9324, 0.1908, 0.8534], ["La", 0.7706, 0.9044, 0.7773], ["O", 0.3637, 0.6517, 0.9029], ["O", 0.8276, 0.1503, 0.9623], ["O", 0.5147, 0.5049, 0.9605], ["O", 0.7432, 0.1239, 0.8958], ["O", 0.6619, 0.6491, 0.7978], ["Hf", 0.536, 0.4348, 0.7907], ["O", 0.3119, 0.1581, 0.6704]]}, "definitions": "The barrier for holes is the channel's valence edge less the insulator's, and that for electrons is the insulator's conduction edge less the channel's. By our own rule, the glass's valence edge passes over one filled level for every 20 anions, which in oxides usually puts it 0.2 to 0.7 eV under the highest, and with nitrogen can put it further. Its conduction edge passes over up to as many empty levels that are spread over fewer than ten atoms.", "run_times": ["r²SCAN and HSE06 on the channel's crystal (8 atoms): 8 s on 16 vCPUs (Intel Xeon).", "melt, quench and vibrations of the glass with PET-MAD, 6 runs (98 atoms): 1,473 to 1,861 s each on 4 vCPUs (AMD EPYC).", "r²SCAN relaxation of the glass in the DFT code, 6 runs (98 atoms): 194 to 507 s each on 16 vCPUs (AMD EPYC, Intel Xeon).", "levels of the glass in the DFT code, once with HSE06 and twice with dielectric-dependent PBE0, 6 runs (98 atoms): 481 to 1,260 s each on 16 vCPUs (AMD EPYC, Intel Xeon).", "melt and quench of the insulator on the channel with PET-MAD, 10 runs (264 atoms): 728 to 1,392 s each on 16 vCPUs (AMD EPYC, Intel Xeon).", "r²SCAN relaxation of the stack in the DFT code, 10 runs (360 atoms): 222 to 858 s each on 16 vCPUs (AMD EPYC, Intel Xeon)."]}